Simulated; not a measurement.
{"formula": "Ni9Ga2Sn", "space_group": "P4/mmm", "property": "Mössbauer parameters", "of": {"nucleus": "119Sn"}, "method": {"name": "r²SCAN", "program": "dft", "known_error": "In our tests its isomer shifts missed 27 measured ones by 0.12 mm/s on average, and its splittings were typically a quarter off, and too large for tin(II)."}, "notes": ["The parameters are for atoms at rest. Velocities are for the γ ray of 23.87 keV. The splitting has the sign of eQVzz, for the excited level's tabulated quadrupole moment Q of −132 mb (Stone, IAEA, INDC(NDS)-0833, 2021).", "The hyperfine field rests on the calculated magnetic order, leaves out its orbital and dipolar parts, and isn't given as a value. At Sb in Pd₂MnSb it was 15% too large (Phys. Rev. C 13, OSTI 7362589).", "The isomer shift is against CaSnO₃ or SnO₂, from the density at the nucleus by a straight line that is fitted to the measured shifts of 27 sites. How well it ranks similar crystals hasn't been tested.", "Spin–orbit coupling is left out, which can move the gradients at and beside Sn. In our tests it moved some heavy elements' by next to nothing, and Bi's in Bi₂Se₃ by over half.", "The gradients are those of the magnetic state, whose order, uneven filling of the orbitals or slight distortion can give a site a gradient or an asymmetry that the structure's symmetry forbids."], "caution": "The crystal's structure or ground state is in some doubt; see the notes after the results.", "structure": {"cell": {"a": 3.605, "c": 10.695}, "sites": [["Ni", "1a", 0, 0, 0], ["Ni", "2e", 0, 0.5, 0.5], ["Ni", "2g", 0, 0, 0.3382], ["Ni", "4i", 0, 0.5, 0.1778], ["Ga", "2h", 0.5, 0.5, 0.3387], ["Sn", "1c", 0.5, 0.5, 0]], "relaxed_in": "r²SCAN", "starting_structure": "a calculated one from the Alexandria database"}, "values": {"sites": {"Sn": {"isomer_shift_mm_per_s": 1.41, "quadrupole_splitting_mm_per_s": -0.17, "Vzz_1e21_V_per_m2": 2.07, "asymmetry": 0, "Vzz_axis": "along c", "contact_hyperfine_field_T": null}}}, "ground_state": {"method": "r²SCAN", "program": "dft", "energy_above_hull_meV_per_atom": 9, "magnetic_order": "ferromagnetic", "kind_of_order_is_decided_in_this_method": false}, "notes_on_the_results": {"notes": ["At Sn, a coarser mesh of k-points changes the quadrupole splitting by 0.01 mm/s.", "At Sn the calculation gives a contact hyperfine field of −0.7 T, counted as positive along the crystal's net spin moment.", "By Löwdin's projections, Sn's valence shell holds 1.45 s and 3.01 p electrons, of which the p orbital along the axis of Vzz holds 1.00 electrons, and the two across it 1.01 each on average. These counts move charge from anions to cations, so they compare only between sites with like neighbours, and to about 0.03 electron. In our tests an imbalance of under 0.2 electron followed the gradient poorly. In a few test crystals an s electron was worth about +3.6 mm/s of shift, and a p electron −0.4.", "The remaining notes are on the crystal's structure and ground state.", "The magnetic order is undecided, since the lowest states are too close to rank with confidence. DFT often gives a metal weak moments that the real one lacks, so this one's may not be real."]}, "run_times": {"this_property": ["r²SCAN single point with electric field gradients, 2 runs (12 atoms, spin-polarised): 34 s (600 k-points) and 96 s (1,296 k-points) on 16 vCPUs (AMD EPYC).", "r²SCAN single point (12 atoms, 784 k-points, spin-polarised): 52 s on 16 vCPUs (AMD EPYC).", "Together these used 49 vCPU-minutes."]}}